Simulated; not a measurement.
{"formula": "RbBiO2", "space_group": "C2/c", "property": "lattice thermal conductivity", "of": {"temperature_K": 600}, "method": {"name": "the phonons' Boltzmann equation with three-phonon, four-phonon and isotope scattering, and wave-like tunnelling between branches, on forces from r²SCAN", "program": "The DFT code, phono3py 4.13 and FourPhonon 1.3, with our own scripts for the force constants", "known_error": "In our tests near 300 K, some in PBEsol, crystals that were too anharmonic for this method or had imaginary modes came out at 0.3 to 4 times the measured value."}, "notes": ["The crystal is taken as perfectly ordered, and any mixing of its elements on one kind of site, as in a solid solution, would usually lower the conductivity, and greatly if their masses differ widely.", "Wavevectors q are in the reciprocal axes of the conventional cell. After ≡ comes the shortest equivalent one.", "The vibrations are calculated without spin–orbit coupling, which can shift them with such heavy atoms."], "caution": "Some of these results are doubtful; see the notes after them.", "structure": {"cell": {"a": 8.089, "b": 8.503, "c": 5.982, "beta": 123.83}, "sites": [["Rb", "4e", 0, 0.1345, 0.25], ["Bi", "4e", 0, 0.5971, 0.25], ["O", "8f", 0.1818, 0.4403, 0.2149]], "relaxed_in": "r²SCAN", "starting_structure": "a calculated one from the Materials Project"}, "values": {"conductivity_W_per_m_K": null}, "ground_state": {"method": "r²SCAN", "program": "dft", "energy_above_hull_meV_per_atom": 0, "magnetic_order": "none"}, "notes_on_the_results": {"notes": ["The conductivity isn't settled, since at 600 K the calculated widths of its phonons are on average 10.7% of their frequencies, and we trust this perturbation theory only up to 8%. The fitted force constants give no imaginary phonon.", "The solution itself came to 1.06 W/(m K), as a mean over directions. That and the figures below may be far off, and count as no values. In our tests, crystals that were too anharmonic mostly came out at 0.4 to 0.9 times their measured conductivities, but CuI at 4 times. The force constants were fitted to the forces in 178 randomly displaced supercells, with Born charges found by perturbation theory with r²SCAN.", "By direction, the solution came to 1.08 W/(m K) along a, 0.52 along b and 1.69 along c, and its principal values are 0.52, 0.96 and 1.71. The lowest lies along b.", "The heat capacity is 1.87 MJ/(m³ K). In displacements as large as classical thermal motion's, the cubic forces are 29% of the harmonic ones. The strongest bonds set that figure, which says little of a loosely held atom. Over all the modes, most of which carry little heat, the phonons' widths are on average 10.7% of their frequencies. Four-phonon collisions make 19% of the scattering of those that carry the heat.", "Half of the heat is carried by phonons below 29 cm⁻¹, and nine tenths below 309, in a spectrum that reaches 594. Half is carried by free paths of over 12 nm, in modes that hold 0.97% of the heat capacity. Half is carried by phonons that are faster than 1.7 km/s, and half by those that live longer than 6.6 ps. These medians follow whichever modes still carry the heat, so more scattering can raise them. Those figures are of the mean over directions. In the worst one, half of the heat is carried by modes that hold 0.37% of the heat capacity, and the carriers' velocities have a median component that way of 0.96 km/s, and their lifetimes a median of 8.4 ps. In the best, those are 0.66%, 1.6 km/s and 6.2 ps.", "By frequency, in steps of 50 cm⁻¹ from zero, the shares of the heat are 76, 5, 2, 1, 2, 4, 2, 1, 0 and 3%, with 4% above 500. By branch, counted from the lowest at each wavevector, the first 6 carry 22, 25, 30, 0, 1 and 1%, and the other 18 together 20%.", "These are the 8 modes with the largest shares of the heat on this mesh of 1,386 wavevectors, each with its number of equivalent wavevectors, its frequency, speed and lifetime, and their joint share: branch 3 at q = (1/9, 0, −1/11), ×2, 20 cm⁻¹, 3.7 km/s, 34 ps, 3.5%; branch 3 at q = (1/9, 1/7, −1/11), ×4, 23 cm⁻¹, 3.3 km/s, 19 ps, 2.7%; branch 3 at q = (1/9, 0, 0), ×2, 18 cm⁻¹, 3.2 km/s, 32 ps, 2.4%; branch 3 at q = (1/9, 1/7, 0), ×4, 20 cm⁻¹, 2.9 km/s, 19 ps, 2.1%; branch 3 at q = (0, 1/7, 1/11), ×4, 25 cm⁻¹, 3.3 km/s, 14 ps, 2.0%; branch 3 at q = (0, 1/7, 0), ×2, 11 cm⁻¹, 1.9 km/s, 57 ps, 1.8%; branch 2 at q = (0, 0, 1/11), ×2, 13 cm⁻¹, 2.2 km/s, 43 ps, 1.6%; branch 3 at q = (0, 0, 1/11), ×2, 23 cm⁻¹, 3.6 km/s, 16 ps, 1.6%. The modes nearest Γ also stand for the longer waves that the mesh misses, so their shares, and those of the lowest frequencies, depend on the mesh. The four-phonon rates are sampled at random, so the lifetime and share of a mode that is scattered mostly that way can be far off.", "It would be 22% higher without four-phonon scattering, the same with one isotope of each element, and 1% lower by relaxation times, which treat every collision as resisting the flow. Tunnelling between modes gives 21% of it, or 0.23 W/(m K), which is left out of the shares of the heat above. Our own correction for the longest sound waves, which phono3py's mesh samples poorly, gives 9% of the conductivity. In grains of 100 nm, whose walls scatter every phonon, it is 0.90 W/(m K), or 85% as much. That includes 0.23 W/(m K) of tunnelling, which was calculated again with the walls' scattering added to the modes' widths. Of the heat in those grains, tunnelling aside, half is carried below 35 cm⁻¹ and nine tenths below 382, and the lowest three branches carry 72%. With tunnelling, the conductivity within such a grain is 0.92 W/(m K) along a, 0.44 along b and 1.45 along c. Tunnelling isn't calculated again for the mean values without four-phonon scattering and with one isotope of each element, but is held at 0.23 W/(m K).", "By the fitted force constants, the lowest optical mode at Γ is 60 cm⁻¹, with 90% of its kinetic energy on Bi; and the lowest mode of the waves that double the cell, at the zone-boundary point q = (1, 0, 0) ≡ (0, 1, 0), is 29 cm⁻¹, with 72% of its kinetic energy on Bi and 18% on Rb. Under 40 cm⁻¹ the fit can be off by tens of cm⁻¹, and can hide a weak instability. A mode can be low because its atoms are heavy, so these shares needn't show which atom is held most loosely.", "At 600 K its phonons are strongly damped. Heat then also shifts their frequencies, which is left out, and can change the value by a third or more.", "A separate calculation of its harmonic spectrum, by frozen waves, found no imaginary mode at its own wavevectors.", "The remaining notes are on the crystal's structure and ground state.", "Without spin–orbit coupling, a wide gap in r²SCAN of an oxide of Bi is typically within about 10% of the measured edge of absorption."]}, "run_times": {"this_property": ["Drawing of randomly displaced supercells: 2 s on 4 vCPUs (AMD EPYC).", "r²SCAN single point, 168 runs: from 8 s (24 atoms, 6 k-points) to 28 s (32 atoms, 12 k-points) on 4 vCPUs (AMD EPYC), summing to 49 min.", "r²SCAN single point, 14 runs (40 atoms): from 6 s to 12 s (both of those: 9 k-points) on 16 vCPUs (AMD EPYC), summing to 2.3 min.", "r²SCAN DFPT permittivity and Born charges with their ground state (8 atoms, 80 k-points, further k-points of its own for the field's response): 12 s on 16 vCPUs (AMD EPYC).", "phono3py and FourPhonon, phonon Boltzmann transport with three-phonon scattering and randomly sampled four-phonon processes, after a fit of force constants to given forces (8 atoms, 1,386 three-phonon q-points): 6.2 min on 16 vCPUs (Intel Xeon).", "Together these used 5.6 vCPU-hours."]}}